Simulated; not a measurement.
{"formula": "ZnIn3", "space_group": "Pnma", "property": "relaxed structure and formation energy", "method": {"name": "r²SCAN", "program": "dft", "known_error": "On alloys and other crystals with few anions or none in our tests, it missed measured formation enthalpies by 0.05 eV per atom and volumes by 1.5% on average. Its competing phases and elements may have used any of our builds. Put on one zero, their energies agreed within 0.13 meV per atom in nine of ten, but about one magnetic run in fifty ended in another state."}, "notes": ["The hull is built from a list of measured and predicted phases of these elements, in the same method. Most of those were relaxed by a learned potential and then loosely by DFT, which in a few left the potential's cell as it was.", "The states at the Fermi level are averaged over about 0.1 eV.", "A label such as In1 counts that element's sites, in the structure's order.", "The formation energy is relative to hcp Zn and tetragonal In."], "caution": "Some of these results are doubtful; see the notes after them.", "structure": {"cell": {"a": 6.455, "b": 8.668, "c": 6.748}, "sites": [["Zn", "4c", 0.146, 0.25, -0.0001], ["In", "4c", 0.0724, 0.25, 0.5754], ["In", "8d", 0.1445, 0.5515, 0.8016]], "relaxed_in": "r²SCAN", "before_relaxation": {"source": "a calculated one from the Alexandria database", "space_group": "Pnma", "cell": {"a": 6.987, "b": 8.776, "c": 6.419}, "sites": [["Zn", "4c", 0.1108, 0.25, 0.041], ["In", "4c", 0.0109, 0.25, 0.5924], ["In", "8d", 0.1892, 0.5434, 0.8332]]}}, "values": {"formation_energy_eV_per_atom": 0.04, "energy_above_hull_meV_per_atom": 55, "cohesive_energy_eV_per_atom": 2.13, "band_gap_eV": 0.0, "states_at_fermi_level_per_eV_per_atom": 0.42, "unenhanced_sommerfeld_coefficient_mJ_per_K2_per_mol_of_atoms": 0.99, "density_g_per_cm3": 7.21, "volume_Å3_per_atom": 23.6, "magnetic_order": "none", "dimensions_of_bonding": 3, "is_polar": false, "nearest_neighbours_Å": {"Zn–In": 2.8}, "neighbours": {"Zn": "8 In at 2.80 to 2.99 Å", "In1": "2 Zn at 2.80 and 2.90 Å and 6 In (2 at 3.06, 2 at 3.12 and 2 at 3.37 Å)", "In2": "3 Zn (1 at 2.88, 1 at 2.94 and 1 at 2.99 Å) and 7 In at 3.06 to 3.44 Å"}, "lowest_mixture_of_other_formulas": [{"formula": "In", "space_group": "Cmce", "share_of_atoms": 0.75, "formation_energy_eV_per_atom": -0.019, "lies_below_the_elements_reference": true, "structure_is_by_analogy": true}, {"formula": "Zn", "share_of_atoms": 0.25}], "energy_above_that_mixture_meV_per_atom": 55}, "notes_on_the_results": {"notes": ["DFT reaches this structure both by itself and after a learned potential has taken the relaxation's first steps. No distortion of lower symmetry was looked for, except any that an order of spins or orbitals brings, so the crystal may be unstable against one.", "The crystal's relaxation moved far from the starting structure.", "Another structure of this formula, one from Alexandria in space group R-3m, lies 11 meV per atom above the crystal.", "No moments survive from a start with parallel spins."]}, "run_times": {"relaxation_and_ground_state": ["The learned potential PET-MAD, first guess at the structure, which DFT may not use (16 atoms): 18 s on 4 vCPUs (AMD EPYC).", "r²SCAN single point, 3 runs (16 atoms): from 20 s (96 k-points, light settings) to 52 s (36 k-points, spin-polarised) on 4 vCPUs (Intel Xeon), summing to 1.9 min.", "r²SCAN single point, 2 runs (16 atoms): 8 s (96 k-points, spin-polarised, light settings) and 25 s (240 k-points) on 16 vCPUs.", "r²SCAN relaxation, 6 runs (16 atoms): from 9 s (96 k-points, 2 steps) to 37 s (96 k-points, 10 steps) on 16 vCPUs, summing to 2.0 min.", "r²SCAN single point with band energies (16 atoms, 120 k-points, bands at 138 k-points): 11 s on 16 vCPUs (AMD EPYC).", "Together these used 53 vCPU-minutes."]}}